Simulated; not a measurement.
{"formula": "Y3Pd7Ge4", "space_group": "C2/m", "property": "electric field gradients and quadrupole couplings", "method": {"name": "r²SCAN", "program": "our DFT code", "known_error": "In our tests on 74 crystals, 83 quadrupole couplings of various elements lay typically 10% from the measured ones, and within 25% four times in five, though small ones can be far off."}, "notes": ["The gradients are for atoms at rest. Vzz is the tensor's principal value of largest size. A coupling is the size of eQVzz/h, for the isotope's tabulated quadrupole moment Q (Stone, IAEA, INDC(NDS)-0833, 2021). A site's number counts its element's sites in the structure's order."], "caution": "Some of these results are doubtful; see the notes after them.", "values": {"sites": {"Y1": {"Vzz_1e21_V_per_m2": -4.9, "asymmetry": 0.35}, "Y2": {"Vzz_1e21_V_per_m2": 2.79, "asymmetry": 0.28}, "Pd1": {"Vzz_1e21_V_per_m2": -7.29, "asymmetry": 0.13, "isotope": "105Pd", "quadrupole_coupling_size_MHz": 116, "highest_NQR_line_MHz": 34.8}, "Pd2": {"Vzz_1e21_V_per_m2": 1.7, "asymmetry": 0.88, "isotope": "105Pd", "quadrupole_coupling_size_MHz": 27.1, "highest_NQR_line_MHz": 7.3}, "Pd3": {"Vzz_1e21_V_per_m2": -3.38, "asymmetry": 0.66, "isotope": "105Pd", "quadrupole_coupling_size_MHz": 53.9, "highest_NQR_line_MHz": 15.1}, "Pd4": {"Vzz_1e21_V_per_m2": -2.81, "asymmetry": 0.17, "isotope": "105Pd", "quadrupole_coupling_size_MHz": 44.8, "highest_NQR_line_MHz": 13.4}, "Ge1": {"Vzz_1e21_V_per_m2": -3.41, "asymmetry": 0.77, "Vzz_axis": "at 22° to its shortest bond (to Pd)", "isotope": "73Ge", "quadrupole_coupling_size_MHz": 16.2, "highest_NQR_line_MHz": 2.56}, "Ge2": {"Vzz_1e21_V_per_m2": 2.4, "asymmetry": 0.44, "Vzz_axis": "towards a neighbouring Pd", "isotope": "73Ge", "quadrupole_coupling_size_MHz": 11.4, "highest_NQR_line_MHz": 1.86}}}, "structure": {"cell": {"a": 15.668, "b": 4.076, "c": 9.527, "beta": 125.34}, "sites": [["Y", "2a", 0, 0, 0], ["Y", "4i", 0.3255, 0, 0.3288], ["Pd", "2c", 0, 0, 0.5], ["Pd", "4i", 0.1693, 0, 0.4251], ["Pd", "4i", 0.3066, 0, 0.9679], ["Pd", "4i", 0.4897, 0, 0.7168], ["Ge", "4i", 0.109, 0, 0.8259], ["Ge", "4i", 0.3355, 0, 0.7343]], "relaxed_in": "r²SCAN", "starting_structure": "a calculated one from the Alexandria database"}, "ground_state": {"method": "r²SCAN", "program": "our DFT code", "energy_above_hull_meV_per_atom": 3, "magnetic_order": "none"}, "notes_on_the_results": {"notes": ["By Löwdin's projections, Ge1's p orbital along the axis of Vzz holds 1.07 electrons, and the two across it 1.00 each on average; Ge2's p orbital along the axis of Vzz holds 1.03 electrons, and the two across it 1.05 each on average. These counts move charge from anions to cations, so they compare only between sites with like neighbours, and to about 0.03 electron. In our tests an imbalance of under 0.2 electron followed the gradient poorly.", "The gradient at Pd1, Pd2, Pd3 and Pd4 is what is left of large parts that cancel. In our repeats of gradients over 0.3 × 10²¹ V/m² that passed our other checks, our DFT code's and VASP's sizes differed by over a quarter at 3 of 36 sites of Pd and 12 of 55 of Pt.", "At Y1, Y2, Pd1, Pd2, Pd3 and Pd4, a coarser mesh of k-points may change the gradient by up to a quarter, or by 0.04 × 10²¹ V/m² where it is small.", "Where the asymmetry is near 1, Vzz's sign and axis say little."]}, "run_times": {"this_property": ["Our DFT code, r²SCAN single point with electric field gradients, 2 runs (14 atoms): 13 s (400 k-points) and 35 s (768 k-points) on 16 vCPUs (AMD EPYC).", "Our DFT code, r²SCAN single point (14 atoms, 400 k-points): 25 s on 16 vCPUs (AMD EPYC).", "Together these used 19 vCPU-minutes."]}}